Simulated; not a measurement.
{"formula": "Ba2Nd2Fe4O11", "space_group": "Cmmm", "property": "electric field gradients and quadrupole couplings", "method": {"name": "r²SCAN+U (U = 2.5 eV on Fe)", "program": "our DFT code", "known_error": "In our tests on 74 crystals, none a known magnet or with a U, 83 quadrupole couplings lay typically 10% from the measured ones, but small ones can be far off, and in four salts with nearly degenerate d orbitals Fe's Mössbauer splittings were mostly 1.6 to 3 times too large."}, "notes": ["The gradients are for atoms at rest. Vzz is the tensor's principal value of largest size. A coupling is the size of eQVzz/h, for the isotope's tabulated quadrupole moment Q (Stone, IAEA, INDC(NDS)-0833, 2021). A site's number counts its element's sites in the structure's order.", "The gradients are those of the magnetic state, whose order, uneven filling of the orbitals or slight distortion can give a site a gradient or an asymmetry that the structure's symmetry forbids. Where it makes a site's atoms differ, the largest is given. An NQR line leaves out the hyperfine field of that order, which would split it.", "Any hyperfine field from the 4f moments of Nd is left out.", "The remaining notes are on the crystal's structure and ground state.", "Nd is calculated as trivalent, with its 4f electrons held in the core, so their moment and levels are left out. Its PAW file is pslibrary's, regenerated with an added f projector that was set by agreement with VASP.", "In our tests on oxides, the gap in r²SCAN with a U missed measured ones by 0.5 eV on average, and was about as often too wide as too narrow.", "r²SCAN+U can choose the wrong magnetic order, or give one to a crystal that really has none."], "caution": "Some of these results are doubtful; see the notes after them.", "values": {"sites": {"Ba": {"Vzz_1e21_V_per_m2": 7.45, "asymmetry": 0.83, "isotope": "137Ba", "quadrupole_coupling_size_MHz": 42.5, "highest_NQR_line_MHz": 23.6}, "Nd": {"Vzz_1e21_V_per_m2": null}, "Fe1": {"Vzz_1e21_V_per_m2": -5.76, "asymmetry": 0.73}, "Fe2": {"Vzz_1e21_V_per_m2": 5.97, "asymmetry": 0.29}, "O1": {"Vzz_1e21_V_per_m2": 3.84, "asymmetry": 0.53, "Vzz_axis": "along b (towards a neighbouring Fe)", "isotope": "17O", "quadrupole_coupling_size_MHz": 2.38, "highest_NQR_line_MHz": 0.679}, "O2": {"Vzz_1e21_V_per_m2": 5.33, "asymmetry": 0.81, "Vzz_axis": "along c", "isotope": "17O", "quadrupole_coupling_size_MHz": 3.3, "highest_NQR_line_MHz": 0.9}, "O3": {"Vzz_1e21_V_per_m2": 3.88, "asymmetry": 0.28, "Vzz_axis": "along c (towards a neighbouring Fe)", "isotope": "17O", "quadrupole_coupling_size_MHz": 2.4, "highest_NQR_line_MHz": 0.71}, "O4": {"Vzz_1e21_V_per_m2": 5.67, "asymmetry": 0.06, "Vzz_axis": "along b (towards a neighbouring Fe)", "isotope": "17O", "quadrupole_coupling_size_MHz": 3.51, "highest_NQR_line_MHz": 1.05}, "O5": {"Vzz_1e21_V_per_m2": 4.73, "asymmetry": 0.4, "Vzz_axis": "towards a neighbouring Fe", "isotope": "17O", "quadrupole_coupling_size_MHz": 2.93, "highest_NQR_line_MHz": 0.852}}}, "structure": {"cell": {"a": 7.989, "b": 15.591, "c": 3.905}, "sites": [["Ba", "4e", 0.25, 0.25, 0], ["Nd", "4g", 0.27, 0, 0], ["Fe", "4j", 0, 0.125, 0.5], ["Fe", "4j", 0, 0.3761, 0.5], ["O", "2c", 0.5, 0, 0.5], ["O", "4i", 0, 0.0922, 0], ["O", "4i", 0, 0.3818, 0], ["O", "4j", 0, 0.2473, 0.5], ["O", "8q", 0.2411, 0.1055, 0.5]], "relaxed_in": "r²SCAN+U (U = 2.5 eV on Fe)", "starting_structure": "a measured one from the Crystallography Open Database"}, "ground_state": {"method": "r²SCAN+U", "program": "our DFT code", "energy_above_hull_meV_per_atom": 2, "magnetic_order_without_4f_moments": "antiferromagnetic"}, "notes_on_the_results": {"notes": ["In 10²¹ V/m², Vzz comes out as +3.22 (asymmetry 0.44) at Nd. That isn't given as a value, since the 4f electrons are frozen as a round shell, which leaves out their own gradient.", "By Löwdin's projections, O2's p orbital along the axis of Vzz holds 1.65 electrons, and the two across it 1.73 each on average; O4's p orbital along the axis of Vzz holds 1.64 electrons, and the two across it 1.73 each on average; O5's p orbital along the axis of Vzz holds 1.66 electrons, and the two across it 1.72 each on average. These counts move charge from anions to cations, so they compare only between sites with like neighbours, and to about 0.03 electron. In our tests an imbalance of under 0.2 electron followed the gradient poorly.", "Where the asymmetry is near 1, Vzz's sign and axis say little.", "The remaining notes are on the crystal's structure and ground state.", "The crystal's relaxation began in space group Pmna with 38 atoms in the primitive cell, and ended within 0.03 Å of the higher symmetry of space group Cmmm."]}, "run_times": {"this_property": ["Our DFT code, r²SCAN+U single point with electric field gradients (76 atoms, 48 k-points, spin-polarised): 2.2 min on 16 vCPUs (AMD EPYC).", "Our DFT code, r²SCAN+U single point (76 atoms, 48 k-points, spin-polarised): 4.3 min on 16 vCPUs (AMD EPYC).", "Together these used 1.7 vCPU-hours."]}}